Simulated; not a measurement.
{"formula": "CuSn(BO3)2", "space_group": "P-1", "property": "altermagnetism and spin splitting", "method": {"name": "r²SCAN+U (U = 3 eV on Cu)", "program": "dft", "known_error": "Its classing of a given order agreed with a second analysis for all 137 antiferromagnets in our tests, so it is as sure as the calculated order and structure."}, "notes": ["The values leave out spin–orbit coupling.", "The remaining notes are on the crystal's structure and ground state.", "In our tests on ten oxides and oxychlorides of divalent Cu, the gap in r²SCAN with a U missed measured ones by 0.4 eV on average, and was from 1.0 too narrow to 0.4 too wide.", "r²SCAN+U can choose the wrong magnetic order, or give one to a crystal that really has none."], "structure": {"cell": {"a": 4.665, "b": 4.695, "c": 5.516, "alpha": 89.06, "beta": 67.22, "gamma": 62.21}, "sites": [["Cu", "1a", 0, 0, 0], ["Sn", "1g", 0, 0.5, 0.5], ["B", "2i", 0.4792, 0.7734, 0.2542], ["O", "2i", 0.1997, 0.0602, 0.2468], ["O", "2i", 0.2212, 0.2301, 0.7488], ["O", "2i", 0.4621, 0.4919, 0.2674]], "relaxed_in": "r²SCAN+U (U = 3 eV on Cu)", "starting_structure": "a calculated one from the Alexandria database"}, "values": {"is_altermagnet": false, "largest_spin_moment_within_a_sphere_μB": 0.77}, "ground_state": {"method": "r²SCAN+U", "program": "dft", "energy_above_hull_meV_per_atom": 42, "magnetic_order": "antiferromagnetic"}, "notes_on_the_results": {"notes": ["In the calculated order, spins are parallel out to 4.66 Å, and opposed in all of the Cu–Cu pairs at 4.70 Å and in all at 4.84 Å. The real crystal's pattern can be another.", "It isn't an altermagnet, since a translation takes one spin's atoms to the other's, which makes the two spins' bands the same at every k-point. None of the orders that were searched is one."]}}